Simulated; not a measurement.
{"formula": "Ag2SiS3", "space_group": "Cmc2_1", "property": "Raman spectrum", "method": {"name": "harmonic modes at Γ, from force constants, Born charges and Raman tensors by perturbation theory in r²SCAN, with Placzek's formula for a powder's areas at 532 nm and 300 K, off resonance", "program": "The DFT code, with our own scripts for the modes, their symmetries and their areas", "known_error": "In our tests on 40 insulators, half of 110 measured Raman lines were met within 1.4%, and nine in ten within 7%; the line of largest area was the one that is measured strongest in 8 of 10 crystals (whose spectra we took from memory), and no efficiency was set against a measured one."}, "notes": ["Strongest means of largest area. Widths aren't calculated, and a narrow line may stand taller.", "Only a few kinds of bond are examined in naming a mode's motion, so it may also stretch others.", "Stability away from Γ wasn't calculated.", "The remaining notes are on the crystal's structure and ground state.", "r²SCAN puts Cu's and Ag's filled d levels too high, so such a compound's gap is typically 0.6 to 1.1 eV too narrow, and can close."], "caution": "Some of these results are doubtful; see the notes after them.", "values": {"lines_allowed_by_symmetry": 33, "strongest_line_cm-1": 326, "strongest_line_percent_of_area": 22, "strongest_line_efficiency_1e-9_per_cm_per_sr": 880, "total_efficiency_1e-9_per_cm_per_sr": 3900, "lines": [{"frequency_cm-1": 24, "symmetry": "A2", "area_percent_of_strongest": null, "kinetic_energy_and_motion": "Ag 89%"}, {"frequency_cm-1": 33, "symmetry": "A1", "area_percent_of_strongest": null, "kinetic_energy_and_motion": "Ag 83%, S 15%"}, {"frequency_cm-1": 40, "symmetry": "A2", "area_percent_of_strongest": null, "kinetic_energy_and_motion": "Ag 93%"}, {"frequency_cm-1": 44, "symmetry": "B2", "area_percent_of_strongest": null, "kinetic_energy_and_motion": "Ag 95%"}, {"frequency_cm-1": 48, "symmetry": "A1", "area_percent_of_strongest": null, "kinetic_energy_and_motion": "Ag 95%"}, {"frequency_cm-1": 49, "symmetry": "B1", "area_percent_of_strongest": null, "kinetic_energy_and_motion": "Ag 86%"}, {"frequency_cm-1": 60, "symmetry": "B1", "area_percent_of_strongest": 14, "kinetic_energy_and_motion": "Ag 89%"}, {"frequency_cm-1": 61, "symmetry": "B2", "area_percent_of_strongest": 5, "kinetic_energy_and_motion": "Ag 89%"}, {"frequency_cm-1": 82, "symmetry": "A2", "area_percent_of_strongest": 2, "kinetic_energy_and_motion": "Ag 91%"}, {"frequency_cm-1": 94, "symmetry": "B1", "area_percent_of_strongest": 27, "kinetic_energy_and_motion": "S 45%, Ag 42%"}, {"frequency_cm-1": 118, "symmetry": "A1", "area_percent_of_strongest": 11, "kinetic_energy_and_motion": "S 39%, Ag 34%, Si 27%"}, {"frequency_cm-1": 139, "symmetry": "B2", "area_percent_of_strongest": 7, "kinetic_energy_and_motion": "S 41%, Ag 39%, Si 20%"}, {"frequency_cm-1": 145, "symmetry": "A2", "area_percent_of_strongest": 15, "kinetic_energy_and_motion": "S 73%, Si 18%"}, {"frequency_cm-1": 173, "symmetry": "A2", "area_percent_of_strongest": 6, "kinetic_energy_and_motion": "S 91%"}, {"frequency_cm-1": 181, "symmetry": "B1", "area_percent_of_strongest": "<1", "kinetic_energy_and_motion": "S 95%"}, {"frequency_cm-1": 191, "symmetry": "A1", "area_percent_of_strongest": 14, "kinetic_energy_and_motion": "S 61%, Si 23%, Ag 16%"}, {"frequency_cm-1": 225, "symmetry": "B2", "area_percent_of_strongest": 22, "kinetic_energy_and_motion": "S 79%"}, {"frequency_cm-1": 231, "symmetry": "A2", "area_percent_of_strongest": 8, "kinetic_energy_and_motion": "S 93%"}, {"frequency_cm-1": 231, "symmetry": "B1", "area_percent_of_strongest": 9, "kinetic_energy_and_motion": "S 89%"}, {"frequency_cm-1": 239, "symmetry": "A1", "area_percent_of_strongest": 40, "kinetic_energy_and_motion": "S 77%, Si 17%"}, {"frequency_cm-1": 246, "symmetry": "A2", "area_percent_of_strongest": 13, "kinetic_energy_and_motion": "S 83%"}, {"frequency_cm-1": 254, "symmetry": "B2", "area_percent_of_strongest": 1, "kinetic_energy_and_motion": "S 89%"}, {"frequency_cm-1": 259, "symmetry": "B1", "area_percent_of_strongest": 3, "kinetic_energy_and_motion": "S 85%"}, {"frequency_cm-1": 276, "symmetry": "A1", "area_percent_of_strongest": 50, "kinetic_energy_and_motion": "S 84%"}, {"frequency_cm-1": 280, "symmetry": "B2", "area_percent_of_strongest": 5, "kinetic_energy_and_motion": "S 78%, Si 22%"}, {"frequency_cm-1": 326, "symmetry": "A1", "area_percent_of_strongest": 100, "kinetic_energy_and_motion": "S 78%, Si 22%"}, {"frequency_cm-1": 373, "symmetry": "B2", "area_percent_of_strongest": "<1", "kinetic_energy_and_motion": "S 73%, Si 26%; stretches Si–S"}, {"frequency_cm-1": 405, "symmetry": "A1", "area_percent_of_strongest": 4, "kinetic_energy_and_motion": "S 64%, Si 36%; stretches Si–S"}, {"frequency_cm-1": 433, "symmetry": "B2", "area_percent_of_strongest": "<1", "kinetic_energy_and_motion": "S 60%, Si 39%; stretches Si–S"}, {"frequency_cm-1": 485, "symmetry": "B2", "area_percent_of_strongest": 7, "kinetic_energy_and_motion": "Si 61%, S 39%; stretches Si–S"}, {"frequency_cm-1": 513, "symmetry": "A1", "area_percent_of_strongest": 78, "kinetic_energy_and_motion": "Si 51%, S 49%; stretches Si–S"}, {"frequency_cm-1": 567, "symmetry": "B1", "area_percent_of_strongest": 1, "kinetic_energy_and_motion": "Si 62%, S 38%; stretches Si–S"}, {"frequency_cm-1": 570, "symmetry": "A2", "area_percent_of_strongest": 2, "kinetic_energy_and_motion": "Si 63%, S 37%; stretches Si–S"}], "optical_modes_by_where_symmetry_allows_them": {"Raman": "8A2", "Raman and infrared": "9A1 + 7B1 + 9B2"}, "mean_electronic_permittivity": 6.17}, "structure": {"cell": {"a": 11.546, "b": 7.055, "c": 6.28}, "sites": [["Ag", "8b", 0.1482, 0.1353, 0], ["Si", "4a", 0, 0.3463, 0.472], ["S", "4a", 0, 0.3707, 0.8288], ["S", "8b", 0.1537, 0.2077, 0.3953]], "relaxed_in": "r²SCAN", "starting_structure": "a calculated one from the Open Quantum Materials Database"}, "ground_state": {"method": "r²SCAN", "program": "dft", "energy_above_hull_meV_per_atom": 12, "magnetic_order": "none"}, "notes_on_the_results": {"notes": ["Its lines under 50 cm⁻¹ aren't counted among the strongest, in the shares or in the efficiencies. They lie close to the laser's own line, and their areas go nearly as the inverse square of an unsure frequency. As calculated, and in percent of the strongest line above 50 cm⁻¹, those areas are 10 at 24, 7 at 33, 14 at 40, under 1 at 44, 7 at 48 and 9 at 49 cm⁻¹.", "The line at 513 cm⁻¹ is 78% as strong as the strongest, so the calculation's error could make them change places.", "In the vibration at 326 cm⁻¹, with the largest move of an atom taken as 0.1 Å, the first-order changes of length include +0.02 to +0.12 Å for Si–S (2.08 to 2.25 Å long, and changing most at 2.25) and −0.08 to −0.01 Å for Ag–S (2.51 to 2.63 Å long, and changing most at 2.62).", "For the three strongest lines above 50 cm⁻¹, the sites with at least 15% of the kinetic energy are: S1 (50%), S2 (28%) and Si (22%) in the A1 line at 326 cm⁻¹; Si (51%) and S2 (46%) in the A1 line at 513 cm⁻¹; S2 (74%) in the A1 line at 276 cm⁻¹. An element's sites are numbered in the structure's order.", "With a least direct gap of only 2.14 eV in r²SCAN, the Raman strengths are rough, and in our test a gap of 1.2 eV gave ZnO the wrong strongest line. They grow fast as a gap narrows, so any error in the gap shows in them, and a laser of 2.33 eV that is near the real gap, or above it, gives other strengths, by resonance.", "Polar modes are given at their transverse frequencies, with only the Raman area that is scattered within about 15 cm⁻¹ of those. Their longitudinal and oblique waves scatter at other frequencies, up to 602 cm⁻¹, and are left out of the lines, the total and the shares.", "The remaining notes are on the crystal's structure and ground state.", "Another structure of this formula, one from the Materials Project in space group P2_1/c, lies 9 meV per atom below the crystal."]}, "run_times": {"this_property": ["r²SCAN DFPT Γ-point phonons, permittivity and Born charges with their ground state (12 atoms, 72 k-points, further k-points of its own for the field's response): 58 s on 16 vCPUs (AMD EPYC).", "r²SCAN DFPT Raman tensors and χ⁽²⁾ with their ground state (12 atoms, 4×4×4 k-mesh, 150-point k-mesh for the density and further k-points of its own for the field's response): 4.2 min on 16 vCPUs (AMD EPYC).", "Together these used 83 vCPU-minutes."]}}